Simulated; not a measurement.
{"formula": "CaFeSiO4·H2O", "space_group": "Cc", "property": "effective masses", "method": {"name": "r²SCAN+U without spin–orbit coupling or phonons, as the bare bands' conductivity masses, averaged over each edge's carriers at 300 K", "program": "The DFT code and BoltzTraP2 26.3.1"}, "notes": ["A carrier's mass is the harmonic mean over directions.", "The distance to the next band is the least at one k-point, among the states within 0.1 eV of the edge.", "The moments are held in their order, which a real crystal may have lost at 300 K. Another order, even of nearly the same energy, can halve or double a heavy mass.", "Values are capped at 50 mₑ. A heavier mass is only rough, and the interpolation's noise can make it far too light.", "These masses can depend strongly on the U, and with the same U two codes differed by a quarter in one of our tests. Real carriers in such a crystal may hop as small polarons, which are left out.", "Coordinates of k are in the reciprocal axes of the conventional cell.", "The remaining notes are on the crystal's structure and ground state.", "In our tests on oxides, the gap in r²SCAN with a U missed measured ones by 0.5 eV on average, and was about as often too wide as too narrow.", "r²SCAN+U can choose the wrong magnetic order, or give one to a crystal that really has none."], "caution": "Some of these results are doubtful; see the notes after them.", "structure": {"cell": {"a": 5.096, "b": 16.234, "c": 5.416, "beta": 103.36}, "sites": [["Ca", "4a", 0, 0.0716, 0], ["Fe", "4a", 0.1519, 0.2495, 0.353], ["H", "4a", 0.2987, 0.081, 0.5786], ["H", "4a", 0.4731, 0.0125, 0.7531], ["Si", "4a", 0.1671, 0.3659, 0.8769], ["O", "4a", 0.2556, 0.4574, 0.8085], ["O", "4a", 0.2941, 0.3019, 0.6952], ["O", "4a", 0.2936, 0.0413, 0.7154], ["O", "4a", 0.2919, 0.3414, 0.172], ["O", "4a", 0.3386, 0.1416, 0.3114]], "relaxed_in": "r²SCAN+U (U = 2.5 eV on Fe)", "starting_structure": "a calculated one from the Open Quantum Materials Database"}, "values": {"electron_mass_mₑ": 0.74, "electron_masses_by_direction_mₑ": {"at 11° from [10−1]": 0.71, "along b": 0.72, "at 14° from [101]": 0.79}, "electron_density_of_states_mass_mₑ": 0.7, "effective_density_of_conduction_states_at_300_K_per_cm3": 1.5e+19, "conduction_bottom_at": "Γ", "distance_to_the_next_conduction_band_of_its_spin_eV": 0.76, "hole_mass_mₑ": "over 50", "hole_masses_by_direction_mₑ": {"at 6° from the normal to the ab plane": "over 50", "at 6° from a": "over 50", "along b": "over 50"}, "hole_density_of_states_mass_mₑ": 24, "effective_density_of_valence_states_at_300_K_per_cm3": 3e+21, "valence_top_at": "zone-boundary point k = (0.5, 0.5, 0)", "distance_to_the_next_valence_band_of_its_spin_eV": 1.43}, "ground_state": {"method": "r²SCAN+U", "program": "dft", "energy_above_hull_meV_per_atom": 3, "magnetic_order": "antiferromagnetic"}, "notes_on_the_results": {"notes": ["Holes, whose edge lies at the zone-boundary point k = (0.5, 0.5, 0): 52 mₑ at 6° from the normal to the ab plane, 110 at 6° from a and 880 along b, with a harmonic mean of 100. Their density-of-states mass, with all bands and valleys, is 24.2 mₑ. At the edge's own wavevector, the next band of its spin lies 1.50 eV lower. Among the states within 0.1 eV of the edge, that vertical distance falls to about 1.43 eV.", "The remaining notes are on the crystal's structure and ground state.", "The lowest calculated mixture of competing phases rests on the fitted energy of Fe, with which that metal's compounds are usually off by 0.1 eV for each of its atoms, and seldom by over 0.3. Alloys and other metal-rich compounds of Fe are left out in r²SCAN+U, and one of them might lower the mixture."], "on_the_method": {"known_error": "We have no test on magnets or on bands as narrow as its holes', whose masses depend strongly on the functional and the U, and whose real carriers often hop as small polarons."}}, "run_times": {"this_property": ["r²SCAN+U single point with band energies, 5 runs (20 atoms, 216 k-points, spin-polarised): from 57 s (bands at 320 k-points) to 3.0 min (bands at 180 k-points) on 16 vCPUs, summing to 8.8 min.", "BoltzTraP2, band interpolation and Boltzmann transport (20 atoms, 4 bands, 474 irreducible k-points): 6 s on 4 vCPUs (Intel Xeon).", "Together these used 2.3 vCPU-hours."]}}